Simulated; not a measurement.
{"formula": "SmCo2B2", "space_group": "I4/mmm", "property": "electric field gradients and quadrupole couplings", "method": {"name": "r²SCAN", "program": "our DFT code", "known_error": "In our tests on 74 crystals, 83 quadrupole couplings of various elements lay typically 10% from the measured ones, and within 25% four times in five, though small ones can be far off."}, "notes": ["The gradients are for atoms at rest. Vzz is the tensor's principal value of largest size. A coupling is the size of eQVzz/h, for the isotope's tabulated quadrupole moment Q (Stone, IAEA, INDC(NDS)-0833, 2021).", "In our tests on five metals of lanthanides with 4f in the core, each relaxed in both codes, our DFT code's and VASP's gradients at atoms other than the lanthanide and Pt differed by up to a quarter, and small ones and their asymmetries by more.", "Any hyperfine field from the 4f moments of Sm is left out.", "The remaining notes are on the crystal's structure and ground state.", "Sm is calculated as trivalent, with its 4f electrons held in the core, so their moment and levels are left out. Its PAW file is pslibrary's, regenerated with an added f projector that was set by agreement with VASP."], "caution": "Some of these results are doubtful; see the notes after them.", "values": {"sites": {"Sm": {"Vzz_1e21_V_per_m2": null}, "Co": {"Vzz_1e21_V_per_m2": 1.51, "asymmetry": 0.0, "isotope": "59Co", "quadrupole_coupling_size_MHz": 15.3, "highest_NQR_line_MHz": 3.28}, "B": {"Vzz_1e21_V_per_m2": 0.95, "asymmetry": 0.0, "Vzz_axis": "along c", "isotope": "11B", "quadrupole_coupling_size_MHz": 0.933, "highest_NQR_line_MHz": 0.467}}}, "structure": {"cell": {"a": 3.552, "c": 9.713}, "sites": [["Sm", "2a", 0, 0, 0], ["Co", "4d", 0, 0.5, 0.25], ["B", "4e", 0, 0, 0.3392]], "relaxed_in": "r²SCAN", "starting_structure": "a calculated one from the Materials Project"}, "ground_state": {"method": "r²SCAN", "program": "our DFT code", "energy_above_hull_meV_per_atom": 0, "magnetic_order_without_4f_moments": "none"}, "notes_on_the_results": {"notes": ["In 10²¹ V/m², Vzz comes out as −20.7 (asymmetry 0.00) at Sm. That isn't given as a value, since the 4f electrons are frozen as a round shell, which leaves out their own gradient.", "By Löwdin's projections, B's p orbital along the axis of Vzz holds 0.83 electrons, and the two across it 0.92 each on average. These counts move charge from anions to cations, so they compare only between sites with like neighbours, and to about 0.03 electron. In our tests an imbalance of under 0.2 electron followed the gradient poorly.", "At Co, a coarser mesh of k-points may change the gradient by up to a quarter, or by 0.04 × 10²¹ V/m² where it is small.", "The remaining notes are on the crystal's structure and ground state.", "Learned potentials relaxed some other structures of this formula and put them higher, and DFT didn't calculate them, so one may still be lower."]}, "run_times": {"this_property": ["Our DFT code, r²SCAN single point with electric field gradients, 2 runs (5 atoms): 14 s (3,087 k-points) and 27 s (6,561 k-points) on 4 vCPUs (AMD EPYC).", "Our DFT code, r²SCAN single point (5 atoms, 1,600 k-points): 11 s on 4 vCPUs (AMD EPYC).", "Together these used 3.5 vCPU-minutes."]}}